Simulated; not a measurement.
{"series": "interstitial C in a stack of SiO₂ on the polar faces of 4H-SiC (model 3), by its depth at interface 1, the Si face, (0001), of 4H-SiC under SiO₂", "what_changes": "its depth, and with it the local bonds and strain, and the potential of any built-in field, which in a glass is an accident of this small cell", "about": "These values are gathered from the members' own records, and the series may have further members that aren't given here. A pair of members is compared in the methods that have both. The methods disagree on it if two put it in opposite orders, each by more than any stated margin, and it's otherwise too close to tell if one is within that margin. Signs are counted likewise. A percentage is null where the mean size is within the margin. Agreement between methods doesn't show that they're right.", "quantities": [{"quantity": "the formation energy of charge −1, in eV, with atoms exchanged with their elements and the Fermi level at the valence edge of 4H-SiC", "methods_and_checks": ["Plane-wave PAW DFT, with waves that fade out about a cutoff of 510 eV and end at 561, the one k-point (¼, ¼, ¼) and 0.01 eV of Gaussian smearing. The meta-GGA r²SCAN and the screened hybrid HSE06 each relaxed all the atoms, at a fixed lattice. Each cell is a periodic stack of 200 to 350 atoms or so, and a charge's images are corrected for in a model of layered dielectrics. Each charge has the lowest form that a search found near that site with the charge kept at the defect. Where a level lies outside the stack's gap, one of its charges is only metastable, and may lie several eV over a form that gives its carrier to the bands. A layer's band edges are calculated apart, in the same functional on a k-mesh, and lined up by the potential at its inner atoms. They are the bulk material's, and lack a thin layer's confinement, though a monolayer's are those of the lone sheet. A crystal's have r²SCAN's shift from spin–orbit coupling, which nothing else has, and a glass's lie in the tails of its bands. Against 10 measured levels of dangling bonds at Si and SiC under SiO₂, HSE06 was 0.58 eV off on average (28% of the gap). That failed our check, as it did no better between like cases than predicting no change. On Si its +1/0 levels were on average 0.31 eV too low (28%), and its 0/−1 levels 0.13 eV too high (12%). On SiC those of a C adatom over a second-layer C, which may not be the measured centre, were 2.01 eV too high (62%). On the hollow site, which was tried afterwards, its +1/0 level was 0.43 eV too low (13%), and its 0/−1 level 0.92 eV too high (28%). Against 46 measured levels of main-group defects in bulk crystals, placed in the middle of such stacks' channels, HSE06 gave a value for 43, and was 0.13 eV off on average (7% of the gap). That missed our marks, but beat predicting no change between like cases. Against 24 measured levels of transition metals placed likewise, HSE06 was 0.18 eV off on average (13% of the gap). That passed our check. Against 9 measured levels in insulators, which are less surely assigned, HSE06 gave a value for 7, and was 0.54 eV off on average (8% of the insulator's calculated gap), mostly too low. That missed our marks, but beat predicting no change between like cases. Against 36 measured valence offsets at insulators, HSE06 was 0.73 eV off on average (36% of their size), mostly too low. That missed our marks, but beat predicting no change between like cases. HSE06's isotropic hyperfine couplings were a median of 22% from 9 measured ones. That missed our marks, but beat predicting no change between like cases."], "members": [{"member": "6.7 Å into the 4H-SiC from interface 1, the Si face, (0001), of 4H-SiC under SiO₂ (started beside C98)"}, {"member": "0.3 Å into the 4H-SiC from interface 1, the Si face, (0001), of 4H-SiC under SiO₂ (started beside C128)"}, {"member": "0.2 Å into the 4H-SiC from interface 1, the Si face, (0001), of 4H-SiC under SiO₂ (started beside C155)", "note": "In charge +2 and +1 the atoms ended in different forms in HSE06 and r²SCAN, so part of their difference is one of structure. In HSE06's charge +1 the added atom has displaced one of the stack's own, which leaves C155 as the interstitial. ", "HSE06": 7.04, "HISS": 7.41, "r²SCAN": 6.45}, {"member": "1.0 Å into the amorphous SiO₂ from interface 1, the Si face, (0001), of 4H-SiC under SiO₂ (started beside O261)", "note": "In charge −1 the atoms ended in different forms in HSE06 and r²SCAN, so part of their difference is one of structure. In HSE06's charge +2, +1, 0, −1 and −2 one of the stack's own H atoms has left its bond (C181–H182), which makes another defect. Its energy and levels include that reaction. In HSE06's charge 0 the added atom has pushed one of the stack's own over 2 Å away. The place given is the added atom's, and the trap may lie several Å from it.", "HSE06": 4.81, "HISS": 5.15, "r²SCAN": 4.08}, {"member": "1.3 Å into the amorphous SiO₂ from interface 1, the Si face, (0001), of 4H-SiC under SiO₂ (started beside O233)", "note": "In HSE06 these atoms have left their sites in the clean stack, by up to 1.9 Å: in charge +2, +1, 0, −1 and −2, O233. The energies and levels of such a charge include that rearrangement.", "HSE06": 6.55, "HISS": 6.99, "r²SCAN": 6.05}, {"member": "3.0 Å into the amorphous SiO₂ from interface 1, the Si face, (0001), of 4H-SiC under SiO₂ (started beside O265)", "note": "In HSE06 the search found a lower electronic state for charge −2, whose energy is given without a relaxation of its own. In HSE06 these atoms have left their sites in the clean stack, by up to 2.4 Å: in charge +2, +1, −1 and −2, O265; in charge 0, O261. The energies and levels of such a charge include that rearrangement. In HSE06's charge +2 and 0 the added atom has pushed one of the stack's own over 2 Å away. The place given is the added atom's, and the trap may lie several Å from it.", "HSE06": 7.53, "HISS": 8.12, "r²SCAN": 7.04}, {"member": "4.8 Å into the amorphous SiO₂ from interface 1, the Si face, (0001), of 4H-SiC under SiO₂ (started beside O232)", "note": "In r²SCAN the search found a lower electronic state for charge −2, whose energy is given without a relaxation of its own. In HSE06 these atoms have left their sites in the clean stack, by up to 2.6 Å: in charge +2 and 0, O249; in charge −1, O232. The energies and levels of such a charge include that rearrangement. In charge +1 the atoms ended in different forms in HSE06 and r²SCAN, so part of their difference is one of structure. In HSE06's charge +2 the added atom has pushed one of the stack's own over 2 Å away. The place given is the added atom's, and the trap may lie several Å from it.", "HSE06": 7.51, "HISS": 8.0, "r²SCAN": 7.01}]}, {"quantity": "the level −1/−2, in eV over the valence edge of 4H-SiC", "methods_and_checks": ["Plane-wave PAW DFT, with waves that fade out about a cutoff of 510 eV and end at 561, the one k-point (¼, ¼, ¼) and 0.01 eV of Gaussian smearing. The meta-GGA r²SCAN and the screened hybrid HSE06 each relaxed all the atoms, at a fixed lattice. Each cell is a periodic stack of 200 to 350 atoms or so, and a charge's images are corrected for in a model of layered dielectrics. Each charge has the lowest form that a search found near that site with the charge kept at the defect. Where a level lies outside the stack's gap, one of its charges is only metastable, and may lie several eV over a form that gives its carrier to the bands. A layer's band edges are calculated apart, in the same functional on a k-mesh, and lined up by the potential at its inner atoms. They are the bulk material's, and lack a thin layer's confinement, though a monolayer's are those of the lone sheet. A crystal's have r²SCAN's shift from spin–orbit coupling, which nothing else has, and a glass's lie in the tails of its bands. Against 10 measured levels of dangling bonds at Si and SiC under SiO₂, HSE06 was 0.58 eV off on average (28% of the gap). That failed our check, as it did no better between like cases than predicting no change. On Si its +1/0 levels were on average 0.31 eV too low (28%), and its 0/−1 levels 0.13 eV too high (12%). On SiC those of a C adatom over a second-layer C, which may not be the measured centre, were 2.01 eV too high (62%). On the hollow site, which was tried afterwards, its +1/0 level was 0.43 eV too low (13%), and its 0/−1 level 0.92 eV too high (28%). Against 46 measured levels of main-group defects in bulk crystals, placed in the middle of such stacks' channels, HSE06 gave a value for 43, and was 0.13 eV off on average (7% of the gap). That missed our marks, but beat predicting no change between like cases. Against 24 measured levels of transition metals placed likewise, HSE06 was 0.18 eV off on average (13% of the gap). That passed our check. Against 9 measured levels in insulators, which are less surely assigned, HSE06 gave a value for 7, and was 0.54 eV off on average (8% of the insulator's calculated gap), mostly too low. That missed our marks, but beat predicting no change between like cases. Against 36 measured valence offsets at insulators, HSE06 was 0.73 eV off on average (36% of their size), mostly too low. That missed our marks, but beat predicting no change between like cases. HSE06's isotropic hyperfine couplings were a median of 22% from 9 measured ones. That missed our marks, but beat predicting no change between like cases."], "members": [{"member": "in charge −1, 6.7 Å into the 4H-SiC from interface 1, the Si face, (0001), of 4H-SiC under SiO₂; in charge −2, 6.6 Å into the 4H-SiC from interface 1, the Si face, (0001), of 4H-SiC under SiO₂ (started beside C98)", "HSE06": 2.87, "TASK": 2.57, "r²SCAN": 2.53}, {"member": "in charge −1, 0.3 Å into the 4H-SiC from interface 1, the Si face, (0001), of 4H-SiC under SiO₂; in charge −2, 0.3 Å into the 4H-SiC from interface 1, the Si face, (0001), of 4H-SiC under SiO₂ (started beside C128)", "HSE06": 3.29, "HISS": 3.89, "TASK": 2.88, "r²SCAN": 2.89}, {"member": "in charge −1, 0.2 Å into the 4H-SiC from interface 1, the Si face, (0001), of 4H-SiC under SiO₂; in charge −2, 0.2 Å into the 4H-SiC from interface 1, the Si face, (0001), of 4H-SiC under SiO₂ (started beside C155)", "note": "In charge +2 and +1 the atoms ended in different forms in HSE06 and r²SCAN, so part of their difference is one of structure. In HSE06's charge +1 the added atom has displaced one of the stack's own, which leaves C155 as the interstitial. ", "HSE06": 3.06, "HISS": 3.65, "TASK": 2.75, "r²SCAN": 2.66}, {"member": "in charge −1, 1.0 Å into the amorphous SiO₂ from interface 1, the Si face, (0001), of 4H-SiC under SiO₂; in charge −2, 1.0 Å into the amorphous SiO₂ from interface 1, the Si face, (0001), of 4H-SiC under SiO₂ (started beside O261)", "note": "In charge −1 the atoms ended in different forms in HSE06 and r²SCAN, so part of their difference is one of structure. In HSE06's charge +2, +1, 0, −1 and −2 one of the stack's own H atoms has left its bond (C181–H182), which makes another defect. Its energy and levels include that reaction. In HSE06's charge 0 the added atom has pushed one of the stack's own over 2 Å away. The place given is the added atom's, and the trap may lie several Å from it.", "HSE06": 3.86, "HISS": 4.48, "TASK": 3.54}, {"member": "in charge −1, 1.3 Å into the amorphous SiO₂ from interface 1, the Si face, (0001), of 4H-SiC under SiO₂; in charge −2, 1.3 Å into the amorphous SiO₂ from interface 1, the Si face, (0001), of 4H-SiC under SiO₂ (started beside O233)", "note": "In HSE06 these atoms have left their sites in the clean stack, by up to 1.9 Å: in charge +2, +1, 0, −1 and −2, O233. The energies and levels of such a charge include that rearrangement.", "HSE06": 3.41, "HISS": 3.94, "TASK": 3.08, "r²SCAN": 2.94}, {"member": "in charge −1, 3.0 Å into the amorphous SiO₂ from interface 1, the Si face, (0001), of 4H-SiC under SiO₂; in charge −2, 3.0 Å into the amorphous SiO₂ from interface 1, the Si face, (0001), of 4H-SiC under SiO₂ (started beside O265)", "note": "In HSE06 the search found a lower electronic state for charge −2, whose energy is given without a relaxation of its own. In HSE06 these atoms have left their sites in the clean stack, by up to 2.4 Å: in charge +2, +1, −1 and −2, O265; in charge 0, O261. The energies and levels of such a charge include that rearrangement. In HSE06's charge +2 and 0 the added atom has pushed one of the stack's own over 2 Å away. The place given is the added atom's, and the trap may lie several Å from it.", "HSE06": 4.41, "HISS": 5.02, "TASK": 4.03}]}, {"quantity": "the formation energy of charge −2, in eV, with atoms exchanged with their elements and the Fermi level at the valence edge of 4H-SiC", "methods_and_checks": ["Plane-wave PAW DFT, with waves that fade out about a cutoff of 510 eV and end at 561, the one k-point (¼, ¼, ¼) and 0.01 eV of Gaussian smearing. The meta-GGA r²SCAN and the screened hybrid HSE06 each relaxed all the atoms, at a fixed lattice. Each cell is a periodic stack of 200 to 350 atoms or so, and a charge's images are corrected for in a model of layered dielectrics. Each charge has the lowest form that a search found near that site with the charge kept at the defect. Where a level lies outside the stack's gap, one of its charges is only metastable, and may lie several eV over a form that gives its carrier to the bands. A layer's band edges are calculated apart, in the same functional on a k-mesh, and lined up by the potential at its inner atoms. They are the bulk material's, and lack a thin layer's confinement, though a monolayer's are those of the lone sheet. A crystal's have r²SCAN's shift from spin–orbit coupling, which nothing else has, and a glass's lie in the tails of its bands. Against 10 measured levels of dangling bonds at Si and SiC under SiO₂, HSE06 was 0.58 eV off on average (28% of the gap). That failed our check, as it did no better between like cases than predicting no change. On Si its +1/0 levels were on average 0.31 eV too low (28%), and its 0/−1 levels 0.13 eV too high (12%). On SiC those of a C adatom over a second-layer C, which may not be the measured centre, were 2.01 eV too high (62%). On the hollow site, which was tried afterwards, its +1/0 level was 0.43 eV too low (13%), and its 0/−1 level 0.92 eV too high (28%). Against 46 measured levels of main-group defects in bulk crystals, placed in the middle of such stacks' channels, HSE06 gave a value for 43, and was 0.13 eV off on average (7% of the gap). That missed our marks, but beat predicting no change between like cases. Against 24 measured levels of transition metals placed likewise, HSE06 was 0.18 eV off on average (13% of the gap). That passed our check. Against 9 measured levels in insulators, which are less surely assigned, HSE06 gave a value for 7, and was 0.54 eV off on average (8% of the insulator's calculated gap), mostly too low. That missed our marks, but beat predicting no change between like cases. Against 36 measured valence offsets at insulators, HSE06 was 0.73 eV off on average (36% of their size), mostly too low. That missed our marks, but beat predicting no change between like cases. HSE06's isotropic hyperfine couplings were a median of 22% from 9 measured ones. That missed our marks, but beat predicting no change between like cases."], "members": [{"member": "6.6 Å into the 4H-SiC from interface 1, the Si face, (0001), of 4H-SiC under SiO₂ (started beside C98)"}, {"member": "0.3 Å into the 4H-SiC from interface 1, the Si face, (0001), of 4H-SiC under SiO₂ (started beside C128)", "HSE06": 10.91, "HISS": 11.9}, {"member": "0.2 Å into the 4H-SiC from interface 1, the Si face, (0001), of 4H-SiC under SiO₂ (started beside C155)", "note": "In charge +2 and +1 the atoms ended in different forms in HSE06 and r²SCAN, so part of their difference is one of structure. In HSE06's charge +1 the added atom has displaced one of the stack's own, which leaves C155 as the interstitial. ", "HSE06": 10.1, "HISS": 11.06, "r²SCAN": 9.11}, {"member": "1.0 Å into the amorphous SiO₂ from interface 1, the Si face, (0001), of 4H-SiC under SiO₂ (started beside O261)", "note": "In charge −1 the atoms ended in different forms in HSE06 and r²SCAN, so part of their difference is one of structure. In HSE06's charge +2, +1, 0, −1 and −2 one of the stack's own H atoms has left its bond (C181–H182), which makes another defect. Its energy and levels include that reaction. In HSE06's charge 0 the added atom has pushed one of the stack's own over 2 Å away. The place given is the added atom's, and the trap may lie several Å from it.", "HSE06": 8.66, "HISS": 9.63, "r²SCAN": 7.42}, {"member": "1.3 Å into the amorphous SiO₂ from interface 1, the Si face, (0001), of 4H-SiC under SiO₂ (started beside O233)", "note": "In HSE06 these atoms have left their sites in the clean stack, by up to 1.9 Å: in charge +2, +1, 0, −1 and −2, O233. The energies and levels of such a charge include that rearrangement.", "HISS": 10.93, "r²SCAN": 8.99}, {"member": "3.0 Å into the amorphous SiO₂ from interface 1, the Si face, (0001), of 4H-SiC under SiO₂ (started beside O265)", "note": "In HSE06 the search found a lower electronic state for charge −2, whose energy is given without a relaxation of its own. In HSE06 these atoms have left their sites in the clean stack, by up to 2.4 Å: in charge +2, +1, −1 and −2, O265; in charge 0, O261. The energies and levels of such a charge include that rearrangement. In HSE06's charge +2 and 0 the added atom has pushed one of the stack's own over 2 Å away. The place given is the added atom's, and the trap may lie several Å from it.", "HSE06": 11.95, "HISS": 13.14}]}, {"quantity": "the level 0/−1, in eV over the valence edge of 4H-SiC", "methods_and_checks": ["Plane-wave PAW DFT, with waves that fade out about a cutoff of 510 eV and end at 561, the one k-point (¼, ¼, ¼) and 0.01 eV of Gaussian smearing. The meta-GGA r²SCAN and the screened hybrid HSE06 each relaxed all the atoms, at a fixed lattice. Each cell is a periodic stack of 200 to 350 atoms or so, and a charge's images are corrected for in a model of layered dielectrics. Each charge has the lowest form that a search found near that site with the charge kept at the defect. Where a level lies outside the stack's gap, one of its charges is only metastable, and may lie several eV over a form that gives its carrier to the bands. A layer's band edges are calculated apart, in the same functional on a k-mesh, and lined up by the potential at its inner atoms. They are the bulk material's, and lack a thin layer's confinement, though a monolayer's are those of the lone sheet. A crystal's have r²SCAN's shift from spin–orbit coupling, which nothing else has, and a glass's lie in the tails of its bands. Against 10 measured levels of dangling bonds at Si and SiC under SiO₂, HSE06 was 0.58 eV off on average (28% of the gap). That failed our check, as it did no better between like cases than predicting no change. On Si its +1/0 levels were on average 0.31 eV too low (28%), and its 0/−1 levels 0.13 eV too high (12%). On SiC those of a C adatom over a second-layer C, which may not be the measured centre, were 2.01 eV too high (62%). On the hollow site, which was tried afterwards, its +1/0 level was 0.43 eV too low (13%), and its 0/−1 level 0.92 eV too high (28%). Against 46 measured levels of main-group defects in bulk crystals, placed in the middle of such stacks' channels, HSE06 gave a value for 43, and was 0.13 eV off on average (7% of the gap). That missed our marks, but beat predicting no change between like cases. Against 24 measured levels of transition metals placed likewise, HSE06 was 0.18 eV off on average (13% of the gap). That passed our check. Against 9 measured levels in insulators, which are less surely assigned, HSE06 gave a value for 7, and was 0.54 eV off on average (8% of the insulator's calculated gap), mostly too low. That missed our marks, but beat predicting no change between like cases. Against 36 measured valence offsets at insulators, HSE06 was 0.73 eV off on average (36% of their size), mostly too low. That missed our marks, but beat predicting no change between like cases. HSE06's isotropic hyperfine couplings were a median of 22% from 9 measured ones. That missed our marks, but beat predicting no change between like cases."], "members": [{"member": "in charge 0, 3.3 Å into the 4H-SiC from interface 1, the Si face, (0001), of 4H-SiC under SiO₂; in charge −1, 6.7 Å into the 4H-SiC from interface 1, the Si face, (0001), of 4H-SiC under SiO₂ (started beside C98)"}, {"member": "in charge 0, 1.5 Å into the 4H-SiC from interface 1, the Si face, (0001), of 4H-SiC under SiO₂; in charge −1, 0.2 Å into the 4H-SiC from interface 1, the Si face, (0001), of 4H-SiC under SiO₂ (started beside C155)", "note": "In charge +2 and +1 the atoms ended in different forms in HSE06 and r²SCAN, so part of their difference is one of structure. In HSE06's charge +1 the added atom has displaced one of the stack's own, which leaves C155 as the interstitial. ", "HSE06": 2.44, "HISS": 2.89, "TASK": 2.16, "r²SCAN": 2.08}, {"member": "in charge 0, 0.5 Å into the 4H-SiC from interface 1, the Si face, (0001), of 4H-SiC under SiO₂; in charge −1, 0.3 Å into the 4H-SiC from interface 1, the Si face, (0001), of 4H-SiC under SiO₂ (started beside C128)"}, {"member": "in charge 0, 0.9 Å into the amorphous SiO₂ from interface 1, the Si face, (0001), of 4H-SiC under SiO₂; in charge −1, 1.0 Å into the amorphous SiO₂ from interface 1, the Si face, (0001), of 4H-SiC under SiO₂ (started beside O261)", "note": "In charge −1 the atoms ended in different forms in HSE06 and r²SCAN, so part of their difference is one of structure. In HSE06's charge +2, +1, 0, −1 and −2 one of the stack's own H atoms has left its bond (C181–H182), which makes another defect. Its energy and levels include that reaction. In HSE06's charge 0 the added atom has pushed one of the stack's own over 2 Å away. The place given is the added atom's, and the trap may lie several Å from it.", "HSE06": 3.47, "HISS": 3.94, "TASK": 3.52, "r²SCAN": 2.93}, {"member": "in charge 0, 1.3 Å into the amorphous SiO₂ from interface 1, the Si face, (0001), of 4H-SiC under SiO₂; in charge −1, 1.3 Å into the amorphous SiO₂ from interface 1, the Si face, (0001), of 4H-SiC under SiO₂ (started beside O233)", "note": "In HSE06 these atoms have left their sites in the clean stack, by up to 1.9 Å: in charge +2, +1, 0, −1 and −2, O233. The energies and levels of such a charge include that rearrangement.", "HSE06": 2.98, "HISS": 3.23, "TASK": 3.01, "r²SCAN": 2.45}, {"member": "in charge 0, 4.8 Å into the amorphous SiO₂ from interface 1, the Si face, (0001), of 4H-SiC under SiO₂; in charge −1, 3.0 Å into the amorphous SiO₂ from interface 1, the Si face, (0001), of 4H-SiC under SiO₂ (started beside O265)", "note": "In HSE06 the search found a lower electronic state for charge −2, whose energy is given without a relaxation of its own. In HSE06 these atoms have left their sites in the clean stack, by up to 2.4 Å: in charge +2, +1, −1 and −2, O265; in charge 0, O261. The energies and levels of such a charge include that rearrangement. In HSE06's charge +2 and 0 the added atom has pushed one of the stack's own over 2 Å away. The place given is the added atom's, and the trap may lie several Å from it.", "HSE06": 3.41, "HISS": 3.74, "TASK": 3.8}, {"member": "in charge 0, 4.9 Å into the amorphous SiO₂ from interface 1, the Si face, (0001), of 4H-SiC under SiO₂; in charge −1, 4.8 Å into the amorphous SiO₂ from interface 1, the Si face, (0001), of 4H-SiC under SiO₂ (started beside O232)", "note": "In r²SCAN the search found a lower electronic state for charge −2, whose energy is given without a relaxation of its own. In HSE06 these atoms have left their sites in the clean stack, by up to 2.6 Å: in charge +2 and 0, O249; in charge −1, O232. The energies and levels of such a charge include that rearrangement. In charge +1 the atoms ended in different forms in HSE06 and r²SCAN, so part of their difference is one of structure. In HSE06's charge +2 the added atom has pushed one of the stack's own over 2 Å away. The place given is the added atom's, and the trap may lie several Å from it.", "HSE06": 2.7, "HISS": 2.98, "TASK": 2.77, "r²SCAN": 2.24}]}, {"quantity": "the formation energy of charge +2, in eV, with atoms exchanged with their elements and the Fermi level at the valence edge of 4H-SiC", "methods_and_checks": ["Plane-wave PAW DFT, with waves that fade out about a cutoff of 510 eV and end at 561, the one k-point (¼, ¼, ¼) and 0.01 eV of Gaussian smearing. The meta-GGA r²SCAN and the screened hybrid HSE06 each relaxed all the atoms, at a fixed lattice. Each cell is a periodic stack of 200 to 350 atoms or so, and a charge's images are corrected for in a model of layered dielectrics. Each charge has the lowest form that a search found near that site with the charge kept at the defect. Where a level lies outside the stack's gap, one of its charges is only metastable, and may lie several eV over a form that gives its carrier to the bands. A layer's band edges are calculated apart, in the same functional on a k-mesh, and lined up by the potential at its inner atoms. They are the bulk material's, and lack a thin layer's confinement, though a monolayer's are those of the lone sheet. A crystal's have r²SCAN's shift from spin–orbit coupling, which nothing else has, and a glass's lie in the tails of its bands. Against 10 measured levels of dangling bonds at Si and SiC under SiO₂, HSE06 was 0.58 eV off on average (28% of the gap). That failed our check, as it did no better between like cases than predicting no change. On Si its +1/0 levels were on average 0.31 eV too low (28%), and its 0/−1 levels 0.13 eV too high (12%). On SiC those of a C adatom over a second-layer C, which may not be the measured centre, were 2.01 eV too high (62%). On the hollow site, which was tried afterwards, its +1/0 level was 0.43 eV too low (13%), and its 0/−1 level 0.92 eV too high (28%). Against 46 measured levels of main-group defects in bulk crystals, placed in the middle of such stacks' channels, HSE06 gave a value for 43, and was 0.13 eV off on average (7% of the gap). That missed our marks, but beat predicting no change between like cases. Against 24 measured levels of transition metals placed likewise, HSE06 was 0.18 eV off on average (13% of the gap). That passed our check. Against 9 measured levels in insulators, which are less surely assigned, HSE06 gave a value for 7, and was 0.54 eV off on average (8% of the insulator's calculated gap), mostly too low. That missed our marks, but beat predicting no change between like cases. Against 36 measured valence offsets at insulators, HSE06 was 0.73 eV off on average (36% of their size), mostly too low. That missed our marks, but beat predicting no change between like cases. HSE06's isotropic hyperfine couplings were a median of 22% from 9 measured ones. That missed our marks, but beat predicting no change between like cases."], "members": [{"member": "3.3 Å into the 4H-SiC from interface 1, the Si face, (0001), of 4H-SiC under SiO₂ (started beside C98)", "HSE06": 3.88, "HISS": 3.56}, {"member": "0.9 Å into the 4H-SiC from interface 1, the Si face, (0001), of 4H-SiC under SiO₂ (started beside C155)", "note": "In charge +2 and +1 the atoms ended in different forms in HSE06 and r²SCAN, so part of their difference is one of structure. In HSE06's charge +1 the added atom has displaced one of the stack's own, which leaves C155 as the interstitial. ", "HSE06": 3.01, "HISS": 2.65, "r²SCAN": 3.55}, {"member": "0.7 Å into the 4H-SiC from interface 1, the Si face, (0001), of 4H-SiC under SiO₂ (started beside C128)", "HSE06": 3.36, "HISS": 2.95, "r²SCAN": 3.9}, {"member": "1.1 Å into the amorphous SiO₂ from interface 1, the Si face, (0001), of 4H-SiC under SiO₂ (started beside O261)", "note": "In charge −1 the atoms ended in different forms in HSE06 and r²SCAN, so part of their difference is one of structure. In HSE06's charge +2, +1, 0, −1 and −2 one of the stack's own H atoms has left its bond (C181–H182), which makes another defect. Its energy and levels include that reaction. In HSE06's charge 0 the added atom has pushed one of the stack's own over 2 Å away. The place given is the added atom's, and the trap may lie several Å from it.", "HSE06": 0.07, "HISS": -0.56, "r²SCAN": 0.75}, {"member": "2.3 Å into the amorphous SiO₂ from interface 1, the Si face, (0001), of 4H-SiC under SiO₂ (started beside O233)", "note": "In HSE06 these atoms have left their sites in the clean stack, by up to 1.9 Å: in charge +2, +1, 0, −1 and −2, O233. The energies and levels of such a charge include that rearrangement.", "HSE06": 3.33, "HISS": 2.99, "r²SCAN": 4.16}, {"member": "2.7 Å into the amorphous SiO₂ from interface 1, the Si face, (0001), of 4H-SiC under SiO₂ (started beside O265)", "note": "In HSE06 the search found a lower electronic state for charge −2, whose energy is given without a relaxation of its own. In HSE06 these atoms have left their sites in the clean stack, by up to 2.4 Å: in charge +2, +1, −1 and −2, O265; in charge 0, O261. The energies and levels of such a charge include that rearrangement. In HSE06's charge +2 and 0 the added atom has pushed one of the stack's own over 2 Å away. The place given is the added atom's, and the trap may lie several Å from it.", "HSE06": 3.35, "HISS": 3.01, "r²SCAN": 4.09}, {"member": "3.8 Å into the amorphous SiO₂ from interface 1, the Si face, (0001), of 4H-SiC under SiO₂ (started beside O232)", "note": "In r²SCAN the search found a lower electronic state for charge −2, whose energy is given without a relaxation of its own. In HSE06 these atoms have left their sites in the clean stack, by up to 2.6 Å: in charge +2 and 0, O249; in charge −1, O232. The energies and levels of such a charge include that rearrangement. In charge +1 the atoms ended in different forms in HSE06 and r²SCAN, so part of their difference is one of structure. In HSE06's charge +2 the added atom has pushed one of the stack's own over 2 Å away. The place given is the added atom's, and the trap may lie several Å from it.", "HSE06": 4.81, "HISS": 4.53, "r²SCAN": 5.49}]}, {"quantity": "the level +2/+1, in eV over the valence edge of 4H-SiC", "methods_and_checks": ["Plane-wave PAW DFT, with waves that fade out about a cutoff of 510 eV and end at 561, the one k-point (¼, ¼, ¼) and 0.01 eV of Gaussian smearing. The meta-GGA r²SCAN and the screened hybrid HSE06 each relaxed all the atoms, at a fixed lattice. Each cell is a periodic stack of 200 to 350 atoms or so, and a charge's images are corrected for in a model of layered dielectrics. Each charge has the lowest form that a search found near that site with the charge kept at the defect. Where a level lies outside the stack's gap, one of its charges is only metastable, and may lie several eV over a form that gives its carrier to the bands. A layer's band edges are calculated apart, in the same functional on a k-mesh, and lined up by the potential at its inner atoms. They are the bulk material's, and lack a thin layer's confinement, though a monolayer's are those of the lone sheet. A crystal's have r²SCAN's shift from spin–orbit coupling, which nothing else has, and a glass's lie in the tails of its bands. Against 10 measured levels of dangling bonds at Si and SiC under SiO₂, HSE06 was 0.58 eV off on average (28% of the gap). That failed our check, as it did no better between like cases than predicting no change. On Si its +1/0 levels were on average 0.31 eV too low (28%), and its 0/−1 levels 0.13 eV too high (12%). On SiC those of a C adatom over a second-layer C, which may not be the measured centre, were 2.01 eV too high (62%). On the hollow site, which was tried afterwards, its +1/0 level was 0.43 eV too low (13%), and its 0/−1 level 0.92 eV too high (28%). Against 46 measured levels of main-group defects in bulk crystals, placed in the middle of such stacks' channels, HSE06 gave a value for 43, and was 0.13 eV off on average (7% of the gap). That missed our marks, but beat predicting no change between like cases. Against 24 measured levels of transition metals placed likewise, HSE06 was 0.18 eV off on average (13% of the gap). That passed our check. Against 9 measured levels in insulators, which are less surely assigned, HSE06 gave a value for 7, and was 0.54 eV off on average (8% of the insulator's calculated gap), mostly too low. That missed our marks, but beat predicting no change between like cases. Against 36 measured valence offsets at insulators, HSE06 was 0.73 eV off on average (36% of their size), mostly too low. That missed our marks, but beat predicting no change between like cases. HSE06's isotropic hyperfine couplings were a median of 22% from 9 measured ones. That missed our marks, but beat predicting no change between like cases."], "members": [{"member": "in charge +2, 3.3 Å into the 4H-SiC from interface 1, the Si face, (0001), of 4H-SiC under SiO₂; in charge +1, 3.3 Å into the 4H-SiC from interface 1, the Si face, (0001), of 4H-SiC under SiO₂ (started beside C98)", "HSE06": 0.6, "HISS": 0.73, "TASK": 0.41}, {"member": "in charge +2, 0.7 Å into the 4H-SiC from interface 1, the Si face, (0001), of 4H-SiC under SiO₂; in charge +1, 0.6 Å into the 4H-SiC from interface 1, the Si face, (0001), of 4H-SiC under SiO₂ (started beside C128)", "HSE06": 0.42, "HISS": 0.57, "TASK": 0.21, "r²SCAN": 0.08}, {"member": "in charge +2, 0.9 Å into the 4H-SiC from interface 1, the Si face, (0001), of 4H-SiC under SiO₂; in charge +1, 1.1 Å into the amorphous SiO₂ from interface 1, the Si face, (0001), of 4H-SiC under SiO₂ (started beside C155)", "note": "In charge +2 and +1 the atoms ended in different forms in HSE06 and r²SCAN, so part of their difference is one of structure. In HSE06's charge +1 the added atom has displaced one of the stack's own, which leaves C155 as the interstitial. ", "HSE06": 0.29, "HISS": 0.44, "TASK": -0.47, "r²SCAN": 0.03}, {"member": "in charge +2, 1.1 Å into the amorphous SiO₂ from interface 1, the Si face, (0001), of 4H-SiC under SiO₂; in charge +1, 1.0 Å into the amorphous SiO₂ from interface 1, the Si face, (0001), of 4H-SiC under SiO₂ (started beside O261)", "note": "In charge −1 the atoms ended in different forms in HSE06 and r²SCAN, so part of their difference is one of structure. In HSE06's charge +2, +1, 0, −1 and −2 one of the stack's own H atoms has left its bond (C181–H182), which makes another defect. Its energy and levels include that reaction. In HSE06's charge 0 the added atom has pushed one of the stack's own over 2 Å away. The place given is the added atom's, and the trap may lie several Å from it.", "HSE06": 0.32, "HISS": 0.48, "TASK": -0.05, "r²SCAN": -0.12}, {"member": "in charge +2, 2.3 Å into the amorphous SiO₂ from interface 1, the Si face, (0001), of 4H-SiC under SiO₂; in charge +1, 1.4 Å into the amorphous SiO₂ from interface 1, the Si face, (0001), of 4H-SiC under SiO₂ (started beside O233)", "note": "In HSE06 these atoms have left their sites in the clean stack, by up to 1.9 Å: in charge +2, +1, 0, −1 and −2, O233. The energies and levels of such a charge include that rearrangement.", "HSE06": -0.12, "HISS": 0.19, "TASK": -0.46, "r²SCAN": -0.63}, {"member": "in charge +2, 2.7 Å into the amorphous SiO₂ from interface 1, the Si face, (0001), of 4H-SiC under SiO₂; in charge +1, 2.9 Å into the amorphous SiO₂ from interface 1, the Si face, (0001), of 4H-SiC under SiO₂ (started beside O265)", "note": "In HSE06 these two charges are never the lowest together. In HSE06 the search found a lower electronic state for charge −2, whose energy is given without a relaxation of its own. In HSE06 these atoms have left their sites in the clean stack, by up to 2.4 Å: in charge +2, +1, −1 and −2, O265; in charge 0, O261. The energies and levels of such a charge include that rearrangement. In HSE06's charge +2 and 0 the added atom has pushed one of the stack's own over 2 Å away. The place given is the added atom's, and the trap may lie several Å from it.", "HSE06": 0.86, "HISS": 1.2, "TASK": 0.29, "r²SCAN": 0.48}, {"member": "in charge +2, 3.8 Å into the amorphous SiO₂ from interface 1, the Si face, (0001), of 4H-SiC under SiO₂; in charge +1, 5.1 Å into the amorphous SiO₂ from interface 1, the Si face, (0001), of 4H-SiC under SiO₂ (started beside O232)", "note": "In r²SCAN the search found a lower electronic state for charge −2, whose energy is given without a relaxation of its own. In HSE06 these atoms have left their sites in the clean stack, by up to 2.6 Å: in charge +2 and 0, O249; in charge −1, O232. The energies and levels of such a charge include that rearrangement. In charge +1 the atoms ended in different forms in HSE06 and r²SCAN, so part of their difference is one of structure. In HSE06's charge +2 the added atom has pushed one of the stack's own over 2 Å away. The place given is the added atom's, and the trap may lie several Å from it.", "HSE06": -0.09, "HISS": -0.08, "TASK": 0.03, "r²SCAN": -0.43}]}, {"quantity": "the formation energy of charge +1, in eV, with atoms exchanged with their elements and the Fermi level at the valence edge of 4H-SiC", "methods_and_checks": ["Plane-wave PAW DFT, with waves that fade out about a cutoff of 510 eV and end at 561, the one k-point (¼, ¼, ¼) and 0.01 eV of Gaussian smearing. The meta-GGA r²SCAN and the screened hybrid HSE06 each relaxed all the atoms, at a fixed lattice. Each cell is a periodic stack of 200 to 350 atoms or so, and a charge's images are corrected for in a model of layered dielectrics. Each charge has the lowest form that a search found near that site with the charge kept at the defect. Where a level lies outside the stack's gap, one of its charges is only metastable, and may lie several eV over a form that gives its carrier to the bands. A layer's band edges are calculated apart, in the same functional on a k-mesh, and lined up by the potential at its inner atoms. They are the bulk material's, and lack a thin layer's confinement, though a monolayer's are those of the lone sheet. A crystal's have r²SCAN's shift from spin–orbit coupling, which nothing else has, and a glass's lie in the tails of its bands. Against 10 measured levels of dangling bonds at Si and SiC under SiO₂, HSE06 was 0.58 eV off on average (28% of the gap). That failed our check, as it did no better between like cases than predicting no change. On Si its +1/0 levels were on average 0.31 eV too low (28%), and its 0/−1 levels 0.13 eV too high (12%). On SiC those of a C adatom over a second-layer C, which may not be the measured centre, were 2.01 eV too high (62%). On the hollow site, which was tried afterwards, its +1/0 level was 0.43 eV too low (13%), and its 0/−1 level 0.92 eV too high (28%). Against 46 measured levels of main-group defects in bulk crystals, placed in the middle of such stacks' channels, HSE06 gave a value for 43, and was 0.13 eV off on average (7% of the gap). That missed our marks, but beat predicting no change between like cases. Against 24 measured levels of transition metals placed likewise, HSE06 was 0.18 eV off on average (13% of the gap). That passed our check. Against 9 measured levels in insulators, which are less surely assigned, HSE06 gave a value for 7, and was 0.54 eV off on average (8% of the insulator's calculated gap), mostly too low. That missed our marks, but beat predicting no change between like cases. Against 36 measured valence offsets at insulators, HSE06 was 0.73 eV off on average (36% of their size), mostly too low. That missed our marks, but beat predicting no change between like cases. HSE06's isotropic hyperfine couplings were a median of 22% from 9 measured ones. That missed our marks, but beat predicting no change between like cases."], "members": [{"member": "3.3 Å into the 4H-SiC from interface 1, the Si face, (0001), of 4H-SiC under SiO₂ (started beside C98)", "HSE06": 4.47, "HISS": 4.3, "r²SCAN": 4.68}, {"member": "0.6 Å into the 4H-SiC from interface 1, the Si face, (0001), of 4H-SiC under SiO₂ (started beside C128)", "HSE06": 3.78, "HISS": 3.52, "r²SCAN": 3.98}, {"member": "1.0 Å into the amorphous SiO₂ from interface 1, the Si face, (0001), of 4H-SiC under SiO₂ (started beside O261)", "note": "In charge −1 the atoms ended in different forms in HSE06 and r²SCAN, so part of their difference is one of structure. In HSE06's charge +2, +1, 0, −1 and −2 one of the stack's own H atoms has left its bond (C181–H182), which makes another defect. Its energy and levels include that reaction. In HSE06's charge 0 the added atom has pushed one of the stack's own over 2 Å away. The place given is the added atom's, and the trap may lie several Å from it.", "HSE06": 0.39, "HISS": -0.08, "r²SCAN": 0.63}, {"member": "1.1 Å into the amorphous SiO₂ from interface 1, the Si face, (0001), of 4H-SiC under SiO₂ (started beside C155)", "note": "In charge +2 and +1 the atoms ended in different forms in HSE06 and r²SCAN, so part of their difference is one of structure. In HSE06's charge +1 the added atom has displaced one of the stack's own, which leaves C155 as the interstitial. ", "HSE06": 3.31, "HISS": 3.08, "r²SCAN": 3.57}, {"member": "1.4 Å into the amorphous SiO₂ from interface 1, the Si face, (0001), of 4H-SiC under SiO₂ (started beside O233)", "note": "In HSE06 these atoms have left their sites in the clean stack, by up to 1.9 Å: in charge +2, +1, 0, −1 and −2, O233. The energies and levels of such a charge include that rearrangement.", "HSE06": 3.21, "r²SCAN": 3.54}, {"member": "2.9 Å into the amorphous SiO₂ from interface 1, the Si face, (0001), of 4H-SiC under SiO₂ (started beside O265)", "note": "In HSE06 the search found a lower electronic state for charge −2, whose energy is given without a relaxation of its own. In HSE06 these atoms have left their sites in the clean stack, by up to 2.4 Å: in charge +2, +1, −1 and −2, O265; in charge 0, O261. The energies and levels of such a charge include that rearrangement. In HSE06's charge +2 and 0 the added atom has pushed one of the stack's own over 2 Å away. The place given is the added atom's, and the trap may lie several Å from it.", "HSE06": 4.22, "HISS": 4.21, "r²SCAN": 4.57}, {"member": "5.1 Å into the amorphous SiO₂ from interface 1, the Si face, (0001), of 4H-SiC under SiO₂ (started beside O232)", "note": "In r²SCAN the search found a lower electronic state for charge −2, whose energy is given without a relaxation of its own. In HSE06 these atoms have left their sites in the clean stack, by up to 2.6 Å: in charge +2 and 0, O249; in charge −1, O232. The energies and levels of such a charge include that rearrangement. In charge +1 the atoms ended in different forms in HSE06 and r²SCAN, so part of their difference is one of structure. In HSE06's charge +2 the added atom has pushed one of the stack's own over 2 Å away. The place given is the added atom's, and the trap may lie several Å from it.", "HSE06": 4.72, "HISS": 4.45, "r²SCAN": 5.06}]}, {"quantity": "the level +1/0, in eV over the valence edge of 4H-SiC", "methods_and_checks": ["Plane-wave PAW DFT, with waves that fade out about a cutoff of 510 eV and end at 561, the one k-point (¼, ¼, ¼) and 0.01 eV of Gaussian smearing. The meta-GGA r²SCAN and the screened hybrid HSE06 each relaxed all the atoms, at a fixed lattice. Each cell is a periodic stack of 200 to 350 atoms or so, and a charge's images are corrected for in a model of layered dielectrics. Each charge has the lowest form that a search found near that site with the charge kept at the defect. Where a level lies outside the stack's gap, one of its charges is only metastable, and may lie several eV over a form that gives its carrier to the bands. A layer's band edges are calculated apart, in the same functional on a k-mesh, and lined up by the potential at its inner atoms. They are the bulk material's, and lack a thin layer's confinement, though a monolayer's are those of the lone sheet. A crystal's have r²SCAN's shift from spin–orbit coupling, which nothing else has, and a glass's lie in the tails of its bands. Against 10 measured levels of dangling bonds at Si and SiC under SiO₂, HSE06 was 0.58 eV off on average (28% of the gap). That failed our check, as it did no better between like cases than predicting no change. On Si its +1/0 levels were on average 0.31 eV too low (28%), and its 0/−1 levels 0.13 eV too high (12%). On SiC those of a C adatom over a second-layer C, which may not be the measured centre, were 2.01 eV too high (62%). On the hollow site, which was tried afterwards, its +1/0 level was 0.43 eV too low (13%), and its 0/−1 level 0.92 eV too high (28%). Against 46 measured levels of main-group defects in bulk crystals, placed in the middle of such stacks' channels, HSE06 gave a value for 43, and was 0.13 eV off on average (7% of the gap). That missed our marks, but beat predicting no change between like cases. Against 24 measured levels of transition metals placed likewise, HSE06 was 0.18 eV off on average (13% of the gap). That passed our check. Against 9 measured levels in insulators, which are less surely assigned, HSE06 gave a value for 7, and was 0.54 eV off on average (8% of the insulator's calculated gap), mostly too low. That missed our marks, but beat predicting no change between like cases. Against 36 measured valence offsets at insulators, HSE06 was 0.73 eV off on average (36% of their size), mostly too low. That missed our marks, but beat predicting no change between like cases. HSE06's isotropic hyperfine couplings were a median of 22% from 9 measured ones. That missed our marks, but beat predicting no change between like cases."], "members": [{"member": "in charge +1, 3.3 Å into the 4H-SiC from interface 1, the Si face, (0001), of 4H-SiC under SiO₂; in charge 0, 3.3 Å into the 4H-SiC from interface 1, the Si face, (0001), of 4H-SiC under SiO₂ (started beside C98)", "HSE06": 1.52, "HISS": 1.7, "TASK": 1.35, "r²SCAN": 1.15}, {"member": "in charge +1, 0.6 Å into the 4H-SiC from interface 1, the Si face, (0001), of 4H-SiC under SiO₂; in charge 0, 0.5 Å into the 4H-SiC from interface 1, the Si face, (0001), of 4H-SiC under SiO₂ (started beside C128)", "HSE06": 1.34, "HISS": 1.53, "TASK": 1.06, "r²SCAN": 0.94}, {"member": "in charge +1, 1.1 Å into the amorphous SiO₂ from interface 1, the Si face, (0001), of 4H-SiC under SiO₂; in charge 0, 1.5 Å into the 4H-SiC from interface 1, the Si face, (0001), of 4H-SiC under SiO₂ (started beside C155)", "note": "In charge +2 and +1 the atoms ended in different forms in HSE06 and r²SCAN, so part of their difference is one of structure. In HSE06's charge +1 the added atom has displaced one of the stack's own, which leaves C155 as the interstitial. ", "HSE06": 1.29, "HISS": 1.44, "TASK": 1.18, "r²SCAN": 0.8}, {"member": "in charge +1, 1.0 Å into the amorphous SiO₂ from interface 1, the Si face, (0001), of 4H-SiC under SiO₂; in charge 0, 0.9 Å into the amorphous SiO₂ from interface 1, the Si face, (0001), of 4H-SiC under SiO₂ (started beside O261)", "note": "In charge −1 the atoms ended in different forms in HSE06 and r²SCAN, so part of their difference is one of structure. In HSE06's charge +2, +1, 0, −1 and −2 one of the stack's own H atoms has left its bond (C181–H182), which makes another defect. Its energy and levels include that reaction. In HSE06's charge 0 the added atom has pushed one of the stack's own over 2 Å away. The place given is the added atom's, and the trap may lie several Å from it.", "HSE06": 0.94, "HISS": 1.29, "TASK": 0.29, "r²SCAN": 0.52}, {"member": "in charge +1, 1.4 Å into the amorphous SiO₂ from interface 1, the Si face, (0001), of 4H-SiC under SiO₂; in charge 0, 1.3 Å into the amorphous SiO₂ from interface 1, the Si face, (0001), of 4H-SiC under SiO₂ (started beside O233)", "note": "In HSE06 these atoms have left their sites in the clean stack, by up to 1.9 Å: in charge +2, +1, 0, −1 and −2, O233. The energies and levels of such a charge include that rearrangement.", "HSE06": 0.36, "HISS": 0.58, "TASK": 0.14, "r²SCAN": 0.06}, {"member": "in charge +1, 2.9 Å into the amorphous SiO₂ from interface 1, the Si face, (0001), of 4H-SiC under SiO₂; in charge 0, 4.8 Å into the amorphous SiO₂ from interface 1, the Si face, (0001), of 4H-SiC under SiO₂ (started beside O265)", "note": "In HSE06 these two charges are never the lowest together. In HSE06 the search found a lower electronic state for charge −2, whose energy is given without a relaxation of its own. In HSE06 these atoms have left their sites in the clean stack, by up to 2.4 Å: in charge +2, +1, −1 and −2, O265; in charge 0, O261. The energies and levels of such a charge include that rearrangement. In HSE06's charge +2 and 0 the added atom has pushed one of the stack's own over 2 Å away. The place given is the added atom's, and the trap may lie several Å from it.", "HSE06": -0.1, "HISS": 0.16, "TASK": -0.9, "r²SCAN": -0.45}, {"member": "in charge +1, 5.1 Å into the amorphous SiO₂ from interface 1, the Si face, (0001), of 4H-SiC under SiO₂; in charge 0, 4.9 Å into the amorphous SiO₂ from interface 1, the Si face, (0001), of 4H-SiC under SiO₂ (started beside O232)", "note": "In r²SCAN the search found a lower electronic state for charge −2, whose energy is given without a relaxation of its own. In HSE06 these atoms have left their sites in the clean stack, by up to 2.6 Å: in charge +2 and 0, O249; in charge −1, O232. The energies and levels of such a charge include that rearrangement. In charge +1 the atoms ended in different forms in HSE06 and r²SCAN, so part of their difference is one of structure. In HSE06's charge +2 the added atom has pushed one of the stack's own over 2 Å away. The place given is the added atom's, and the trap may lie several Å from it.", "HSE06": 0.08, "HISS": 0.57, "TASK": -0.44, "r²SCAN": -0.29}], "agreement": {"margin": 0.05, "HISS against HSE06": {"on_each_member's_sign": {"agree": 6, "disagree": 1}, "on_each_pair's_order": {"agree": 19, "disagree": 0, "too_close_to_tell": 2}, "mean_difference": 0.263, "mean_absolute_difference_as_percent_of_the_mean_size": 32.7, "mean_absolute_difference_in_changes_between_members_as_percent_of_their_mean_size": 17.2}, "TASK against HSE06": {"on_each_member's_sign": {"agree": 6, "disagree": 1}, "on_each_pair's_order": {"agree": 20, "disagree": 0, "too_close_to_tell": 1}, "mean_difference": -0.393, "mean_absolute_difference_as_percent_of_the_mean_size": 48.8, "mean_absolute_difference_in_changes_between_members_as_percent_of_their_mean_size": 40.1}, "r²SCAN against HSE06": {"on_each_member's_sign": {"agree": 6, "disagree": 1}, "on_each_pair's_order": {"agree": 20, "disagree": 0, "too_close_to_tell": 1}, "mean_difference": -0.386, "mean_absolute_difference_as_percent_of_the_mean_size": 48.0, "mean_absolute_difference_in_changes_between_members_as_percent_of_their_mean_size": 8.9}}}, {"quantity": "the formation energy of charge 0, in eV, with atoms exchanged with their elements", "methods_and_checks": ["Plane-wave PAW DFT, with waves that fade out about a cutoff of 510 eV and end at 561, the one k-point (¼, ¼, ¼) and 0.01 eV of Gaussian smearing. The meta-GGA r²SCAN and the screened hybrid HSE06 each relaxed all the atoms, at a fixed lattice. Each cell is a periodic stack of 200 to 350 atoms or so, and a charge's images are corrected for in a model of layered dielectrics. Each charge has the lowest form that a search found near that site with the charge kept at the defect. Where a level lies outside the stack's gap, one of its charges is only metastable, and may lie several eV over a form that gives its carrier to the bands. A layer's band edges are calculated apart, in the same functional on a k-mesh, and lined up by the potential at its inner atoms. They are the bulk material's, and lack a thin layer's confinement, though a monolayer's are those of the lone sheet. A crystal's have r²SCAN's shift from spin–orbit coupling, which nothing else has, and a glass's lie in the tails of its bands. Against 10 measured levels of dangling bonds at Si and SiC under SiO₂, HSE06 was 0.58 eV off on average (28% of the gap). That failed our check, as it did no better between like cases than predicting no change. On Si its +1/0 levels were on average 0.31 eV too low (28%), and its 0/−1 levels 0.13 eV too high (12%). On SiC those of a C adatom over a second-layer C, which may not be the measured centre, were 2.01 eV too high (62%). On the hollow site, which was tried afterwards, its +1/0 level was 0.43 eV too low (13%), and its 0/−1 level 0.92 eV too high (28%). Against 46 measured levels of main-group defects in bulk crystals, placed in the middle of such stacks' channels, HSE06 gave a value for 43, and was 0.13 eV off on average (7% of the gap). That missed our marks, but beat predicting no change between like cases. Against 24 measured levels of transition metals placed likewise, HSE06 was 0.18 eV off on average (13% of the gap). That passed our check. Against 9 measured levels in insulators, which are less surely assigned, HSE06 gave a value for 7, and was 0.54 eV off on average (8% of the insulator's calculated gap), mostly too low. That missed our marks, but beat predicting no change between like cases. Against 36 measured valence offsets at insulators, HSE06 was 0.73 eV off on average (36% of their size), mostly too low. That missed our marks, but beat predicting no change between like cases. HSE06's isotropic hyperfine couplings were a median of 22% from 9 measured ones. That missed our marks, but beat predicting no change between like cases."], "members": [{"member": "3.3 Å into the 4H-SiC from interface 1, the Si face, (0001), of 4H-SiC under SiO₂ (started beside C98)", "HSE06": 6.0, "HISS": 6.0, "r²SCAN": 5.83}, {"member": "1.5 Å into the 4H-SiC from interface 1, the Si face, (0001), of 4H-SiC under SiO₂ (started beside C155)", "note": "In charge +2 and +1 the atoms ended in different forms in HSE06 and r²SCAN, so part of their difference is one of structure. In HSE06's charge +1 the added atom has displaced one of the stack's own, which leaves C155 as the interstitial. ", "HSE06": 4.6, "HISS": 4.52, "r²SCAN": 4.37}, {"member": "0.5 Å into the 4H-SiC from interface 1, the Si face, (0001), of 4H-SiC under SiO₂ (started beside C128)", "HSE06": 5.12, "HISS": 5.05, "r²SCAN": 4.92}, {"member": "0.9 Å into the amorphous SiO₂ from interface 1, the Si face, (0001), of 4H-SiC under SiO₂ (started beside O261)", "note": "In charge −1 the atoms ended in different forms in HSE06 and r²SCAN, so part of their difference is one of structure. In HSE06's charge +2, +1, 0, −1 and −2 one of the stack's own H atoms has left its bond (C181–H182), which makes another defect. Its energy and levels include that reaction. In HSE06's charge 0 the added atom has pushed one of the stack's own over 2 Å away. The place given is the added atom's, and the trap may lie several Å from it.", "HSE06": 1.33, "HISS": 1.21, "r²SCAN": 1.15}, {"member": "1.3 Å into the amorphous SiO₂ from interface 1, the Si face, (0001), of 4H-SiC under SiO₂ (started beside O233)", "note": "In HSE06 these atoms have left their sites in the clean stack, by up to 1.9 Å: in charge +2, +1, 0, −1 and −2, O233. The energies and levels of such a charge include that rearrangement.", "HSE06": 3.57, "HISS": 3.76, "r²SCAN": 3.6}, {"member": "4.8 Å into the amorphous SiO₂ from interface 1, the Si face, (0001), of 4H-SiC under SiO₂ (started beside O265)", "note": "In HSE06 the search found a lower electronic state for charge −2, whose energy is given without a relaxation of its own. In HSE06 these atoms have left their sites in the clean stack, by up to 2.4 Å: in charge +2, +1, −1 and −2, O265; in charge 0, O261. The energies and levels of such a charge include that rearrangement. In HSE06's charge +2 and 0 the added atom has pushed one of the stack's own over 2 Å away. The place given is the added atom's, and the trap may lie several Å from it.", "HSE06": 4.12, "HISS": 4.37, "r²SCAN": 4.12}, {"member": "4.9 Å into the amorphous SiO₂ from interface 1, the Si face, (0001), of 4H-SiC under SiO₂ (started beside O232)", "note": "In r²SCAN the search found a lower electronic state for charge −2, whose energy is given without a relaxation of its own. In HSE06 these atoms have left their sites in the clean stack, by up to 2.6 Å: in charge +2 and 0, O249; in charge −1, O232. The energies and levels of such a charge include that rearrangement. In charge +1 the atoms ended in different forms in HSE06 and r²SCAN, so part of their difference is one of structure. In HSE06's charge +2 the added atom has pushed one of the stack's own over 2 Å away. The place given is the added atom's, and the trap may lie several Å from it.", "HSE06": 4.8, "HISS": 5.03, "r²SCAN": 4.78}], "agreement": {"margin": 0.05, "all methods": {"on_each_member's_sign": {"agree": 7, "disagree": 0}, "on_each_pair's_order": {"agree": 20, "disagree": 0, "too_close_to_tell": 1}}, "HISS against HSE06": {"on_each_member's_sign": {"agree": 7, "disagree": 0}, "on_each_pair's_order": {"agree": 20, "disagree": 0, "too_close_to_tell": 1}, "mean_difference": 0.0571, "mean_absolute_difference_as_percent_of_the_mean_size": 3.2, "mean_absolute_difference_in_changes_between_members_as_percent_of_their_mean_size": 11.2}, "r²SCAN against HSE06": {"on_each_member's_sign": {"agree": 7, "disagree": 0}, "on_each_pair's_order": {"agree": 21, "disagree": 0}, "mean_difference": -0.11, "mean_absolute_difference_as_percent_of_the_mean_size": 2.8, "mean_absolute_difference_in_changes_between_members_as_percent_of_their_mean_size": 7.5}}}]}